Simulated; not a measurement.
{"property": "XPS core-level shifts at a defect", "host": "monoclinic HfO₂", "formula": "HfO2", "space_group": "P2_1/c", "defect": "Y on a site of Hf next to an interstitial F", "symbol": "Y_Hf–F_i(-2)", "charge": -2, "series": ["Core-level shifts of Y in monoclinic HfO₂", "Core-level shifts of F in monoclinic HfO₂", "Core-level shifts of the host's atoms around a guest on a site of Hf next to an interstitial F in monoclinic HfO₂"], "method": "Every value is calculated by DFT, and not measured, in the plane-wave PAW program VASP 6.6.1. The cell has 144 sites, on a lattice from r²SCAN in our DFT code, with one mean-value k-point, a cutoff of 410 eV and the PAW files F, Hf_sv_GW, O and Y_sv. The start is the lowest state of this charge in an earlier search of many sites, shapes and spins, in r²SCAN and HSE06. Its relaxation is in the meta-GGA r²SCAN, as a closed shell. That state's bonds, charges and core levels are used to choose at most three atoms, within 5.5 Å of the defect. On that structure, r²SCAN, the screened hybrid HSE06 and the GGA PBEsol give each one's binding energy as the difference of two total energies (ΔSCF), without and with a whole core hole. Its electron leaves the cell, the valence electrons relax, and the atoms and the other core electrons are held. The hole has no spin, and there is no spin–orbit coupling. Such an energy holds a constant of the PAW file, so only its shift is given, from a reference in the same supercell. Our own code aligns each cell with the perfect one by its far atoms' core levels, and takes out the potential of a charged defect's images, as Kumagai and Oba's point charges (Phys. Rev. B 89, 195205) in the crystal's calculated static permittivity. Bader charges are from critic2, with the smooth valence density summed in the whole density's basins, so they can differ from all-electron ones. The warm-ups start from neutral atoms' density, which in a charged cell draws a harmless warning from VASP's mixer (BRMIX).", "definitions": "A positive shift is to a higher binding energy. It's that between two peaks of one sample, with one Fermi level, in the limit of few defects. A defect that moves the Fermi level also moves all the peaks together, which isn't counted. A charged defect's own potential is counted, with no screening by free carriers or by a nearby defect of the other sign. The initial-state part is from the Kohn–Sham core level in the ground state, and the screening part is the rest, which is negative where the electrons screen the hole better than at the reference. The final state is the one that an SCF with a closed shell reached, and there are no satellites, widths or intensities. Few atoms lie beside a dilute defect, so a shift doesn't show that its peak could be seen. A small v is a vacancy.", "lab_check": "This method missed its lab check, whose mark was a mean miss of 25%. On 36 shifts of a host's atom with one or two known bonds changed, r²SCAN's mean miss was 0.63 eV, or 56% of the measured shifts' mean size (59% in HSE06 and 52% in PBEsol). Of the 34 that were measured at 0.3 eV or more, it gave 33 the right sign and 1 almost no shift, but it gave the smaller shift of Si–H in silicon the wrong sign. All are lines of O, C, Si, Ge or As, so no metal's line was checked, and none was measured at a lone defect in a bulk crystal. They are of the same bond at a surface, at an interface or in a film, where its strain, screening and charge differ. Our shift was too large in 13 of the 14 where our defect was charged (mostly O–H), and too small in 15 of the 22 where it was neutral. On 6 shifts between two forms of a guest, mostly in heavily doped or implanted samples, r²SCAN's mean miss was 2.55 eV (89%), with every sign right. Most of that miss is from two shifts in SiO₂ between forms of opposite charge, which it made about 2.5 times too large.", "known_error": "In our tests in r²SCAN, a cell about twice as large moved 35 shifts at 16 charged defects by a mean 0.02 eV (1.5% of their mean size) and at most 0.08, and 12 shifts at 6 neutral ones by a mean 0.04 eV (6%) and at most 0.15, at a deep defect in silicon. A cutoff of 600 eV with harder PAW files for the light elements moved 20 shifts by a mean 0.01 eV (0.7%). Like atoms' core levels in the perfect cells differ by up to 0.04 eV, and mostly by under 0.01, so a shift of under 0.1 eV means little. Searching 61 defects again, with three times the random moves, found a lower state at 7 of their 183 stable charges (4%).", "lines": [{"line": "Y 3d", "atom": "Y1", "which": "the defect's own Y", "neighbours_in_r²SCAN": "7 O at 2.19 to 2.42 Å and 1 F at 2.43 Å", "Bader_charge_in_r²SCAN_e": 2.24, "against": "the line of Y_Hf(-1) in the same crystal", "shift_eV": {"r²SCAN": 0.13, "HSE06": 0.13, "PBEsol": 0.11}, "agreement_between_methods": "The three methods agree on the sign. They span 0.02 eV, or 16% of their mean size.", "parts_in_r²SCAN_eV": {"initial_state": 0.15, "screening": -0.02}, "alignment_and_images_included_in_r²SCAN_eV": -0.13, "reference_sites_in_r²SCAN": [{"neighbours": "7 O at 2.16 to 2.35 Å", "Bader_charge_e": 2.23}]}, {"line": "F 1s", "atom": "F2", "which": "the defect's own F", "neighbours_in_r²SCAN": "2 Hf at 2.18 to 2.26 Å, 7 O at 2.32 to 2.78 Å and 1 Y at 2.43 Å", "Bader_charge_in_r²SCAN_e": -0.8, "against": "the line of F_O(+1) in the same crystal", "shift_eV": {"r²SCAN": -2.26, "HSE06": -2.32, "PBEsol": -2.15}, "agreement_between_methods": "The three methods agree on the sign. They span 0.17 eV, or 8% of their mean size.", "parts_in_r²SCAN_eV": {"initial_state": -2.14, "screening": -0.12}, "alignment_and_images_included_in_r²SCAN_eV": -0.54, "reference_sites_in_r²SCAN": [{"neighbours": "3 Hf at 2.15 to 2.28 Å and 6 O at 2.48 to 2.77 Å", "Bader_charge_e": -0.79}]}, {"line": "O 1s", "atom": "O6", "which": "the O whose bonds the defect changes most, or one of several such, which is on or near a site of its own, 2.2 Å from the nearest part of the defect", "neighbours_in_r²SCAN": "2 Hf at 2.00 to 2.08 Å, 1 Y at 2.25 Å, 1 F at 2.32 Å and 1 O at 2.42 Å", "Bader_charge_in_r²SCAN_e": -1.29, "against": "the line of O on the same kind of site in the perfect crystal", "shift_eV": {"r²SCAN": -1.1, "HSE06": -1.12, "PBEsol": -1.04}, "shift_from_the_mean_line_of_all_its_sites_eV": {"r²SCAN": -1.35, "HSE06": -1.38, "PBEsol": -1.28}, "agreement_between_methods": "The three methods agree on the sign. They span 0.08 eV, or 7% of their mean size.", "parts_in_r²SCAN_eV": {"initial_state": -1.09, "screening": -0.01}, "alignment_and_images_included_in_r²SCAN_eV": -0.35, "reference_sites_in_r²SCAN": [{"share": 0.5, "neighbours": "4 Hf at 2.14 to 2.25 Å", "Bader_charge_e": -1.35, "shift_from_the_mean_eV": 0.24}, {"is_this_atom's": true, "share": 0.5, "neighbours": "3 Hf at 2.04 to 2.14 Å", "Bader_charge_e": -1.29, "shift_from_the_mean_eV": -0.24}]}], "structure_in_r²SCAN": {"shape": "One Y lies on a 7-fold site of Hf, with 7 O at 2.19 to 2.42 Å and 1 F at 2.43 Å. One F lies between the sites, with 2 Hf at 2.18 to 2.26 Å, 7 O at 2.32 to 2.78 Å and 1 Y at 2.43 Å. Those two atoms are 2.43 Å apart.", "largest_force_eV_per_Å": 0.02, "triplet_above_the_closed_shell_at_this_structure_and_k_point_eV": 4.67, "nearest_and_most_shifted_atoms": {"columns": "atom, x, y and z (Å from the defect's middle), Bader charge (e), and initial-state shift (eV; F 1s, Hf 4f, O 1s and Y 3d) from its own site in the perfect crystal, or for one of the defect's own atoms from its reference", "rows": ["Y1 1.096 0.162 -0.492 +2.24 +0.15", "F2 -1.096 -0.162 0.492 -0.80 -2.14", "Hf3 -2.046 -0.186 2.459 +2.66 -0.27", "O4 0.135 2.017 0.174 -1.29 -0.89", "O5 0.389 0.944 -2.470 -1.30 -0.64", "O6 -0.291 -1.416 -1.292 -1.29 -1.09", "O7 1.900 -1.332 0.985 -1.37 -0.56", "Hf8 -1.602 -2.294 -0.059 +2.65 -0.36", "O9 -1.026 -1.935 2.021 -1.29 -0.58", "O10 2.828 1.392 -1.548 -1.37 -0.64", "O11 2.420 -1.363 -1.757 -1.35 -0.57", "O12 -2.833 1.356 1.138 -1.34 -0.49", "O13 2.406 1.320 1.186 -1.36 -0.61", "O14 -3.299 -1.244 0.902 -1.35 -0.53", "O15 -0.342 0.899 2.795 -1.30 -0.29", "O16 -2.302 1.364 -1.489 -1.36 -0.42"]}, "references": {"F_O(+1)": "One F lies on a 3-fold site of O, with 3 Hf at 2.15 to 2.28 Å and 6 O at 2.48 to 2.77 Å. The site of O that holds F is of kind 2 of 2, which has 3 Hf at 2.04 to 2.14 Å in the perfect crystal.", "Y_Hf(-1)": "One Y lies on a 7-fold site of Hf, with 7 O at 2.16 to 2.35 Å."}, "primitive_cell_Å": ["5.1136 0.0000 -0.0068", "0.0000 5.1816 0.0000", "-0.8647 0.0000 5.2237"], "supercell_matrix": [[-1, 2, -1], [1, 2, 1], [2, -1, -1]], "nearest_image_Å": 12.4}, "run_times": ["r²SCAN relaxation in VASP, with core levels and a triplet's single point, 2 runs (144 to 145 atoms): 783 to 1,117 s each on 16 vCPUs (AMD EPYC, Intel Xeon).", "r²SCAN relaxation of the perfect cell in VASP, with core levels and Bader charges (144 atoms): 341 s on 16 vCPUs (AMD EPYC).", "r²SCAN relaxation in VASP, with core levels, a triplet's single point and Bader charges (144 atoms): 707 s on 16 vCPUs (AMD EPYC).", "r²SCAN single point in VASP, and its Bader charges in critic2, 4 runs (144 to 145 atoms): 262 to 422 s each on 16 vCPUs (AMD EPYC, Intel Xeon).", "r²SCAN single points without a core hole and with each, in VASP, from a semilocal warm-up, 4 runs (144 to 145 atoms): 554 to 1,129 s each on 16 vCPUs (AMD EPYC).", "HSE06 single point without a core hole, in VASP, from a semilocal warm-up, 4 runs (144 to 145 atoms): 1,096 to 2,056 s each on 16 vCPUs (AMD EPYC, Intel Xeon).", "HSE06 single point with a core hole, in VASP, from a semilocal warm-up, 7 runs (144 to 145 atoms): 1,254 to 2,014 s each on 16 vCPUs (AMD EPYC, Intel Xeon).", "PBEsol single points without a core hole and with each, in VASP, from a semilocal warm-up, 4 runs (144 to 145 atoms): 345 to 611 s each on 16 vCPUs (AMD EPYC, Intel Xeon).", "PBEsol single point without a core hole, in VASP, from a semilocal warm-up (144 atoms): 222 s on 16 vCPUs (AMD EPYC)."]}